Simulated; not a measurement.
{"formula": "Sr3Al2O6", "space_group": "I4/mmm", "property": "Seebeck coefficient against doping and temperature", "of": {"carriers": "holes"}, "method": {"name": "Boltzmann equation at a constant relaxation time, on r²SCAN's bands with spin–orbit coupling", "program": "The DFT code and BoltzTraP2 26.3.1", "known_error": "In our only tests with gaps over 1 eV in r²SCAN, on three oxides and TiCoSb, whose gaps reach 2.2 eV, it fell short of all 14 measured coefficients, typically by a third. Our checks add no k-points between the lines that a note describes, so a value can occasionally be off by several times what they show, above all where many bands cross near an edge, as in a supercell."}, "notes": ["Each mass is that of one parabolic band with as many holes and the same conductivity or Seebeck coefficient.", "While one sign of carrier conducts, the coefficient depends on how the relaxation time changes with energy, and not on its length. The second set of values has scattering in proportion to the density of states, which in doped crystals missed measurements by more, nearly always falling short, and sometimes had the wrong sign.", "The highest power factor is sought among the dopings of 10¹⁷ to 10²¹ per cm³ that give the coefficient the carriers' own sign, and leave the Fermi level within 0.5 eV of the gap.", "Doping only moves the Fermi level in the static crystal's bands, which is crude at 10²¹ per cm³. Phonon drag and polarons are left out, and whether the crystal can be so doped or so heated isn't calculated.", "The remaining notes are on the crystal's structure and ground state.", "The gap in r²SCAN is typically 20 to 30% too narrow, by our tests."], "caution": "Some of these results are doubtful; see the notes after them.", "values": {"net_doping_per_cm3": [1e+18, 1e+19, 1e+20, 1e+21], "seebeck_coefficient_microvolt_per_K": {"300 K": [555, 357, 165, 50], "600 K": [643, 445, 251, 92], "900 K": [697, 499, 303, 128]}, "seebeck_coefficient_with_scattering_by_density_of_states_microvolt_per_K": {"300 K": [536, 337, 136, 31], "600 K": [595, 396, 200, 58], "900 K": [643, 445, 249, 86]}, "seebeck_coefficient_by_axis_microvolt_per_K": {"a": {"300 K": [555, 357, 165, 50], "600 K": [643, 445, 251, 92], "900 K": [697, 499, 303, 128]}, "c": {"300 K": [null, null, null, null], "600 K": [null, null, null, null], "900 K": [null, null, null, null]}}, "conductivity_over_relaxation_time_1e18_per_ohm_m_s": {"300 K": [0.025, 0.24, 2.4, 19], "600 K": [0.022, 0.22, 2.2, 18], "900 K": [0.02, 0.2, 2.0, 17]}, "conductivity_over_relaxation_time_by_axis_1e18_per_ohm_m_s": {"a": {"300 K": [0.037, 0.37, 3.6, 29], "600 K": [0.033, 0.33, 3.3, 27], "900 K": [0.03, 0.3, 3.0, 26]}, "c": {"300 K": [null, null, null, null], "600 K": [null, null, null, null], "900 K": [null, null, null, null]}}, "fermi_level_below_the_valence_band_top_eV": {"300 K": [-0.11, -0.05, 0.02, 0.19], "600 K": [-0.27, -0.15, -0.02, 0.18], "900 K": [-0.45, -0.28, -0.09, 0.16]}, "conductivity_mass_in_electron_masses": {"300 K": [1.1, 1.2, 1.2, 1.5], "600 K": [1.3, 1.3, 1.3, 1.5], "900 K": [1.4, 1.4, 1.4, 1.6]}, "seebeck_mass_in_electron_masses": {"300 K": [1.6, 1.6, 1.5, 1.7], "600 K": [1.6, 1.6, 1.6, 1.6], "900 K": [1.6, 1.6, 1.6, 1.6]}, "highest_power_factor_over_relaxation_time_1e10_W_per_m_K2_s": {"300 K": 6.6, "600 K": 18, "900 K": 29}, "doping_at_that_power_factor_per_cm3": {"300 K": 1e+20, "600 K": 4e+20, "900 K": 7e+20}, "seebeck_coefficient_at_that_power_factor_microvolt_per_K": {"300 K": 146, "600 K": 144, "900 K": 154}, "gap_of_these_bands_eV": 2.64}, "structure": {"cell": {"a": 3.75, "c": 20.174}, "sites": [["Sr", "2a", 0, 0, 0], ["Sr", "4e", 0, 0, 0.1826], ["Al", "4e", 0, 0, 0.396], ["O", "4e", 0, 0, 0.307], ["O", "8g", 0, 0.5, 0.0858]], "relaxed_in": "r²SCAN", "starting_structure": "a calculated one from the Alexandria database"}, "ground_state": {"method": "r²SCAN", "program": "dft", "energy_above_hull_meV_per_atom": 43, "magnetic_order": "none"}, "notes_on_the_results": {"notes": ["The bands have a gap of 2.64 eV, against a gap of 2.64 eV without spin–orbit coupling.", "Within 0.3 eV of their top, the valence bands have maxima at the zone-boundary point k = (0.5, 0.5, 0) (one valley) and at the zone-boundary point k = (0.5, 0.5, 0.5) (one valley, 0.11 eV lower). Here k is in the reciprocal axes of the conventional cell. Valleys with a barrier of under 15 meV between them count as one. Where two bands cross, the interpolation can make the crossing look like a valley.", "The sums count the calculated bands' states within 1.2 eV of the band edges, with BoltzTraP2's limit on the Fermi function's argument (fd._FD_XMAX) set to 60. For the second set, our script finds the mean squared velocity at each energy in bins of 0.005 meV, on up to eight randomly shifted k-meshes.", "BoltzTraP2 interpolated the bands from 394 k-points that symmetry leaves distinct, and misses further points near the edges by about 1 meV. The crystal's lattice planes lie up to 10.1 Å apart, so each k-point near a band edge was put on a line of 16 across the zone, at right angles to those planes. As a check, the sums were repeated with lines of half as many, and with a Fourier series that is smoother from one line to the next, each time with other random shifts. That changes the given tables of Seebeck coefficients and conductivities by 5% or less, with a coefficient's size taken as at least 86 μV/K and at most 500. Any that it changes by over 5%, or doesn't give, is null, as is an axis's coefficient wherever its conductivity is. So is any mass or power factor that rests on one, or itself changes by over 10%, or whose best doping isn't settled.", "The values without an axis are for grains of all orientations side by side. It can conduct under 5% as well along c as it does at best, so the coefficient there is of little use."]}, "run_times": {"this_property": ["r²SCAN+SOC single point with band energies, 3 runs (11 atoms, 72 k-points): from 9 s (bands at 35 k-points) to 11 s (bands at 80 k-points) on 16 vCPUs (AMD EPYC), summing to 29 s.", "r²SCAN+SOC single point with band energies, 2 runs (11 atoms, 72 k-points): 95 s (bands at 136 k-points) and 2.4 min (bands at 137 k-points) on 4 vCPUs (Intel Xeon).", "BoltzTraP2, band interpolation and Boltzmann transport, 3 runs (11 atoms, 5 bands): from 15 s (219 irreducible k-points) to 16 s (394 irreducible k-points) on 4 vCPUs (AMD EPYC), summing to 47 s.", "BoltzTraP2, band interpolation and search for valleys (11 atoms, 5 bands, 127 irreducible k-points): 4 s on 4 vCPUs (AMD EPYC).", "Together these used 27 vCPU-minutes."]}}